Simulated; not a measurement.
{"formula": "Nb2Co3Ir3", "space_group": "Amm2", "property": "relaxed structure and formation energy", "method": {"name": "r²SCAN", "program": "dft", "known_error": "On magnetic metals in our tests, it missed measured formation enthalpies by 0.08 eV per atom and volumes by 2% on average. Its competing phases and elements may have used any of our builds. Put on one zero, their energies agreed within 0.13 meV per atom in nine of ten, but about one magnetic run in fifty ended in another state."}, "notes": ["A learned potential took the relaxation's first steps, and DFT finished it. No distortion of lower symmetry was looked for, except any that an order of spins or orbitals brings, so the crystal may be unstable against one.", "The values with spin–orbit coupling rest on a further run, with no atom moved and the spins started along c. All the others leave it out.", "The hull is built from a list of measured and predicted phases of these elements, in the same method. Most of those were relaxed by a learned potential and then loosely by DFT, which in a few left the potential's cell as it was.", "In our tests the cohesive energies of 22 transition metals missed by 0.4 eV per atom on average, and a compound carries its elements' errors in proportion.", "The states at the Fermi level are averaged over about 0.1 eV.", "A label such as Nb1 counts that element's sites, in the structure's order.", "The formation energy is relative to bcc Nb, ferromagnetic fcc Co (lower in r²SCAN than its usual form) and fcc Ir.", "Our list of phases has no other structure of this formula, so none was compared.", "r²SCAN puts the magnetic metals Cr, Fe and Co too low in energy beside many of their compounds, so one that has been made can seem unstable, most of all where that element is among its competing phases. In our tests, the formation energies of CoSb, Co₂P, Zr₂Co, HfCo₂, FeGe, FeSi and Cr₃Si lay about 0.1 to 0.2 eV per atom above measured ones, but those of Pt's alloys with Cr or Fe (CrPt₃, FePt, FePt₃ and Fe₃Pt) lay about as far below.", "r²SCAN can give a metal moments that are too large, or that the real one lacks, and can choose the wrong order."], "values": {"formation_energy_eV_per_atom": -0.36, "energy_above_hull_meV_per_atom": 33, "cohesive_energy_eV_per_atom": 6.41, "band_gap_eV": 0.0, "states_at_fermi_level_per_eV_per_atom": 0.58, "unenhanced_sommerfeld_coefficient_mJ_per_K2_per_mol_of_atoms": 1.36, "density_g_per_cm3": 14.18, "volume_Å3_per_atom": 13.75, "magnetic_order": "antiferromagnetic", "kind_of_order_is_decided_in_this_method": true, "net_moment_μB_per_formula_unit": 0.0, "formation_energy_with_spin_orbit_eV_per_atom": -0.361, "band_gap_with_spin_orbit_eV": 0.0, "states_at_fermi_level_with_spin_orbit_per_eV_per_atom": 0.59, "dimensions_of_bonding": 3, "is_polar": true, "nearest_neighbours_Å": {"Co–Co": 2.57, "Co–Ir": 2.6, "Nb–Ir": 2.61, "Nb–Co": 2.62}, "neighbours": {"Nb1": "6 Ir (2 at 2.61, 2 at 2.72 and 2 at 2.75 Å) and 6 Co (4 at 2.71 and 2 at 2.72 Å) [anticuboctahedron]", "Nb2": "6 Co (2 at 2.62, 2 at 2.67 and 2 at 2.74 Å) and 6 Ir (2 at 2.72 and 4 at 2.73 Å) [anticuboctahedron]", "Co1": "4 Ir (2 at 2.60 and 2 at 2.76 Å), 4 Co at 2.64 Å and 4 Nb (2 at 2.67 and 2 at 2.72 Å) [anticuboctahedron]", "Co2": "4 Co (1 at 2.57, 2 at 2.64 and 1 at 2.88 Å), 4 Nb (1 at 2.62, 2 at 2.71 and 1 at 2.74 Å) and 4 Ir (1 at 2.63, 2 at 2.65 and 1 at 2.74 Å) [anticuboctahedron]", "Ir1": "4 Co (2 at 2.63 and 2 at 2.74 Å), 4 Ir at 2.68 Å and 4 Nb at 2.72 Å [anticuboctahedron]", "Ir2": "4 Co (1 at 2.60, 2 at 2.65 and 1 at 2.76 Å), 4 Nb (1 at 2.61, 2 at 2.73 and 1 at 2.75 Å) and 4 Ir (1 at 2.65, 2 at 2.68 and 1 at 2.80 Å) [anticuboctahedron]"}, "shortest_distances_of_other_pairs_Å": {"Nb–Nb": 3.75}, "lowest_mixture_of_other_formulas": [{"formula": "NbIr", "space_group": "Cmcm", "share_of_atoms": 0.375, "formation_energy_eV_per_atom": -0.59}, {"formula": "Co", "share_of_atoms": 0.375}, {"formula": "NbIr3", "space_group": "P6_3/mmc", "share_of_atoms": 0.25, "formation_energy_eV_per_atom": -0.687, "structure_is_by_analogy": true}], "energy_above_that_mixture_meV_per_atom": 33}, "structure": {"cell": {"a": 4.371, "b": 5.446, "c": 9.243}, "sites": [["Nb", "2a", 0, 0, 0], ["Nb", "2b", 0.5, 0, 0.3302], ["Co", "2a", 0, 0, 0.4964], ["Co", "4e", 0.5, 0.236, 0.5775], ["Ir", "2b", 0.5, 0, 0.8253], ["Ir", "4d", 0, 0.2432, 0.739]], "relaxed_in": "r²SCAN", "before_relaxation": {"source": "a calculated one from the Open Quantum Materials Database", "space_group": "Amm2", "cell": {"a": 4.346, "b": 5.447, "c": 9.307}, "sites": [["Nb", "2a", 0, 0, 0], ["Nb", "2b", 0.5, 0, 0.3369], ["Co", "2a", 0, 0, 0.5028], ["Co", "4e", 0.5, 0.2366, 0.5797], ["Ir", "2b", 0.5, 0, 0.8272], ["Ir", "4d", 0, 0.2455, 0.7402]]}}, "notes_on_the_results": {"notes": ["The NbIr₃ in the mixture lies 9 meV per atom below a measured form, which is in space group Pm-3m (COD 1538111)."]}, "run_times": {"relaxation_and_ground_state": ["The learned potential PET-OMat, first guess at the structure, which DFT may not use (8 atoms): 11 s on 4 vCPUs (AMD EPYC).", "r²SCAN single point, 7 runs (8 atoms): from 21 s (96 k-points, spin-polarised) to 60 s (512 k-points, spin-polarised, light settings) on 4 vCPUs (Intel Xeon), summing to 4.8 min.", "r²SCAN single point, 13 runs (spin-polarised): from 12 s (8 atoms, 864 k-points) to 77 s (16 atoms, 432 k-points) on 16 vCPUs, summing to 8.9 min.", "r²SCAN relaxation, 6 runs (spin-polarised): from 24 s (8 atoms, 360 k-points, 6 steps) to 96 s (16 atoms, 180 k-points, 6 steps) on 16 vCPUs (Intel Xeon), summing to 6.4 min.", "r²SCAN single point with band energies (16 atoms, 432 k-points, bands at 195 k-points, spin-polarised): 73 s on 16 vCPUs (Intel Xeon).", "r²SCAN single point with density of states (16 atoms, 108 k-points, 864-point k-mesh for the density of states, spin-polarised): 64 s on 16 vCPUs (Intel Xeon).", "r²SCAN+SOC single point with density of states (16 atoms, 108 k-points, 864-point k-mesh for the density of states): 2.8 min on 16 vCPUs (Intel Xeon).", "Together these used 5.8 vCPU-hours."]}}